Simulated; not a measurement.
{"formula": "AuGaTe3", "space_group": "P-1", "property": "one free layer's structure and bands, and the energy to peel it off the crystal", "method": {"name": "r²SCAN+rVV10, with HSE06 for the gap that is marked so", "program": "dft", "known_error": "In our tests its exfoliation energies lay within the wide scatter of measurements for three crystals and 35% under the one measurement for a fourth, the gaps of 11 monolayers were on average a fifth narrower than tunnelling spectra give on a substrate (which itself narrows them), and the ionisation energies of three dichalcogenides were within 0.15 eV of the usual values on a substrate, so that with the narrow gaps their affinities came out 0.4 to 0.6 eV too large, while wide-gap BN's ionisation energy was 1.5 eV too small. Those tests were all without HSE06."}, "notes": ["Here k is in the reciprocal vectors of the layer's cell.", "The layer's other figures leave out spin–orbit coupling.", "The shortest contact between the crystal's layers is Te–Te.", "The layer was relaxed with about 14 Å of vacuum between its images, keeping its symmetry, and wasn't tested for distortions or unstable vibrations. Its cell is converged to about 0.3% by its stress, with any steps made between relaxations in fixed cells.", "The space group and the ground state are the bulk crystal's, as are the sizes of the errors in the later notes, though their warnings about the method hold for the layer too."], "caution": "Some of these results are doubtful; see the notes after them.", "structure": {"free_layer": {"layer_group_in_its_standard_setting": "p-1", "cell": {"a": 7.003, "b": 6.953, "gamma": 110.07}, "columns": ["element", "x", "y", "height_Å"], "atoms": [["Au", 0.8477, 0.1916, -0.198], ["Au", 0.1523, 0.8084, 0.198], ["Ga", 0.4222, 0.334, -1.138], ["Ga", 0.5778, 0.666, 1.138], ["Te", 0.7632, 0.3816, -2.3], ["Te", 0.08, 0.0435, -1.731], ["Te", 0.4316, 0.7192, -1.264], ["Te", 0.5684, 0.2808, 1.264], ["Te", 0.92, 0.9565, 1.731], ["Te", 0.2367, 0.6184, 2.3]], "relaxed_in": "r²SCAN+rVV10"}, "bulk_crystal": {"cell": {"a": 6.793, "b": 7.079, "c": 7.012, "alpha": 67.33, "beta": 85.79, "gamma": 74.77}, "sites": [["Au", "2i", 0.0202, 0.1955, 0.1492], ["Ga", "2i", 0.1764, 0.2917, 0.5802], ["Te", "2i", 0.1971, 0.6692, 0.5599], ["Te", "2i", 0.2578, 0.9694, 0.9386], ["Te", "2i", 0.3368, 0.3168, 0.2265]], "relaxed_in": "r²SCAN+rVV10", "starting_structure": "a calculated one from the Alexandria database"}}, "values": {"exfoliation_energy_meV_per_Å2": 18.5, "exfoliation_energy_meV_per_atom": 85, "layer_band_gap_eV": 0.99, "layer_gap_is_direct": null, "layer_least_direct_gap_eV": 1.07, "layer_least_direct_gap_at": "a point near k = (0.34, −0.59)", "layer_band_gap_hse06_eV": 1.34, "layer_band_gap_with_spin_orbit_eV": 0.92, "layer_ionisation_energy_eV": 5.34, "layer_electron_affinity_eV": 4.35, "layer_magnetic_order": "none", "layer_thickness_between_outermost_nuclei_Å": 4.6, "layer_strain_when_freed_percent": {"least": -2.6, "greatest": 2.5}, "layer_spacing_in_the_crystal_Å": 6.55, "shortest_contact_between_layers_Å": 3.38}, "ground_state": {"method": "r²SCAN+rVV10", "program": "dft", "energy_above_hull_meV_per_atom": 81, "magnetic_order": "none"}, "notes_on_the_results": {"notes": ["The layer's gap comes out indirect, with its valence top at Γ and its conduction bottom at a point near k = (0.22, −0.5), but by under 0.1 eV, too little for the method to settle.", "In HSE06, by the DFT code, at the same positions and without spin–orbit coupling, the layer's gap is 1.34 eV, indirect by 0.10 eV. The crystal's gap in HSE06 is 0.15 eV.", "In the DFT code's r²SCAN+rVV10, the layer's gap is 0.92 eV with spin–orbit coupling and 0.99 eV without.", "The remaining notes are on the crystal's structure and ground state.", "The ground state's bands, in r²SCAN+rVV10, touch or overlap only slightly, and that functional can close a real gap."]}, "run_times": {"this_property": ["r²SCAN+rVV10 single point, 17 runs (10 atoms): from 9 s (25 k-points, cell with vacuum) to 50 s (640 k-points) on 16 vCPUs (AMD EPYC), summing to 10 min.", "r²SCAN+rVV10 single point (10 atoms, 9 k-points, cell with vacuum): 17 s on 4 vCPUs (AMD EPYC).", "r²SCAN+rVV10 relaxation in a fixed cell, 6 runs (10 atoms, 64 k-points, cell with vacuum): from 22 s (5 steps) to 32 s (7 steps) on 16 vCPUs (AMD EPYC), summing to 2.7 min.", "r²SCAN+rVV10 single point with band energies, 6 runs (10 atoms, cell with vacuum): from 13 s (12 k-points, bands at 34 k-points) to 21 s (25 k-points, bands at 55 k-points) on 16 vCPUs (AMD EPYC), summing to 1.8 min.", "HSE06 single point with band energies, 6 runs (10 atoms): from 24 s (60 k-points, bands at 15 k-points) to 33 s (60 k-points, bands at 10 k-points) on 32 vCPUs (AMD EPYC), summing to 2.7 min.", "r²SCAN+rVV10+SOC single point with band energies (10 atoms, 9 k-points, bands at 15 k-points, cell with vacuum): 23 s on 16 vCPUs (AMD EPYC).", "Together these used 5.4 vCPU-hours."]}}